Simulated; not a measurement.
{"material": "amorphous SiO₂/largely crystalline HfO₂ with an oxide layer of 50% Ra and 50% Zr", "family": "dipole layers between amorphous silica and largely crystalline hafnia", "design": {"dopant": "Zr", "codopant": "Ra", "share": 50}, "added_cations_1e14_per_cm2": {"Ra": 3.63, "Zr": 3.63}, "method": "Learned potentials made this structure. NEP89 quenched the two films, and PET-MAD relaxed them, and then, with every mass set to 25 u, melted the middle of the stack at 5000 K, held it at 3200 K for 4.5 ps, cooled it to 1400 K in 9 ps and then to 100 K, and relaxed it. r²SCAN at 500 eV (PAW, Γ point, dipole correction) then relaxed it for up to 12 steps, towards 0.12 eV/Å. Atoms tagged 0 stayed where the potentials put them, and those tagged 2 moved as one body. The undoped stacks' and crystalline oxides' values were calculated beforehand in the DFT code, with the same PAW files. A threshold shift is the vacuum step of a blank, which is the same stack with a layer of HfO₂, less this stack's.", "check_against_measurements": "This method missed its check: for six elements, differences between mean shifts were 0.32 V off, where 0.25 was allowed and predicting no change gives 0.44. That supports a large change's direction, and not its size. The other quantities are unchecked. No measured shift was compared for Ra. No measured shift was compared for Zr.", "limits": "There is no silicon channel, gate metal or fixed charge, and the layer was put at the interface by hand. The potentials have no explicit long-range electrostatics. PET-MAD's energies favour large dipoles more than r²SCAN's do, so it probably exaggerates differences between layers. The slab's free faces can set its gap. The melt's height is fixed by an assumed volume for each oxide, which the added thickness mostly repeats.", "note": "This is one small glass. Its step scatters from glass to glass by 0.6 to 1.2 V, depending on the layer, so only the mean of many is a prediction. A state's shares are as the DFT code divides it among the atoms, and another division would give other shares.", "zero_of_the_shifts": "The blank only adds HfO₂ to HfO₂, which should shift nothing, yet its vacuum step lies 0.26 ± 0.05 V from that of the stack with no layer, for an unknown cause. So the zero of these shifts is unsure by about that much, and those from the blank were mostly more negative than the measured ones.", "threshold_shift_of_all_cells_V": {"mean": -0.737, "standard_error": 0.071, "cells": 128, "mean_from_the_stack_with_no_layer": -0.472}, "r2SCAN": {"vacuum_step_hafnia_less_silica_eV": -0.653, "slab_gap_eV": 4.3, "highest_filled_state_shares": {"Si": 0.0, "O": 0.96, "Hf": 0.03, "Zr": 0.01, "Ra": 0.01}, "lowest_empty_state_shares": {"Si": 0.01, "O": 0.46, "Hf": 0.5, "Zr": 0.01, "Ra": 0.02}, "threshold_shift_V": -1.2, "largest_force_left_eV_per_angstrom": 0.171, "dopants": {"Ra": {"effective_coordination_number": 5.65, "oxygen_bond_angstrom": 2.808, "share_of_its_oxygens_on_Si": 0.27, "share_of_its_oxygens_on_Hf": 0.64}, "Zr": {"effective_coordination_number": 4.69, "oxygen_bond_angstrom": 2.028, "share_of_its_oxygens_on_Si": 0.47, "share_of_its_oxygens_on_Hf": 0.35}}, "Si_O_Si_bridges": 44, "oxygens_on_one_Si": 8, "O_O_bonds": 0}, "structure_from_the_learned_potentials": {"cell_angstrom": [10.5, 10.5, 30.0], "elements": "Si Si Si O O O O O Si O O O O O O O O O Si O Si O O O Si O O O O O Si O Si O O Si Si O Si Si Si O O O Si O O O Si O O Si O Si Si O O O O O O O O Si O O O Si Si O Si Si Hf O O Hf Hf O Hf O O O O O O Hf O Hf O Hf Hf O O Hf Hf O O O O Hf O O Hf O O O O Hf Hf Hf O Hf O O O O O Hf O O O O O Hf O Hf Hf O Hf O O O Hf O Hf O O O O O Hf O O O O O O O O O Zr Ra O Ra Ra O Zr O Ra O O Zr O Zr", "tags": "10100011001001011011010010101011010110001111011001101101000110010101100012212221222112122222121212221112112111221111212111212122111122222121112111111111111111111111", "positions_angstrom": [[4.891, 8.422, 11.296], [5.356, 6.507, 6.012], [5.609, 1.485, 9.255], [4.18, 5.397, 5.851], [1.628, 4.806, 5.78], [1.114, 8.47, 7.946], [4.962, 2.263, 10.509], [4.513, 5.932, 14.653], [8.049, 5.33, 6.224], [6.78, 2.412, 8.677], [2.27, 1.941, 12.685], [6.089, 2.103, 6.16], [2.906, 4.525, 8.076], [3.8, 3.85, 11.967], [0.042, 10.028, 6.148], [8.887, 3.432, 11.923], [4.268, 8.391, 14.35], [6.75, 5.894, 5.419], [3.165, 5.544, 9.289], [9.997, 1.49, 10.545], [1.043, 8.726, 6.354], [5.549, 7.991, 9.894], [2.514, 9.02, 5.795], [9.442, 9.755, 8.48], [0.863, 1.621, 9.658], [4.476, 9.098, 7.698], [3.438, 9.075, 11.044], [7.927, 3.803, 6.733], [1.704, 9.991, 12.714], [8.487, 1.21, 6.929], [8.083, 4.674, 11.224], [1.944, 0.47, 10.054], [0.017, 8.71, 9.104], [1.334, 4.342, 12.518], [3.513, 2.834, 6.139], [2.252, 3.226, 11.778], [9.124, 1.828, 11.879], [0.571, 7.324, 5.694], [4.574, 1.642, 6.512], [4.758, 7.742, 8.532], [5.02, 3.867, 10.884], [8.028, 6.074, 12.014], [8.296, 9.162, 10.903], [6.534, 4.143, 11.298], [0.358, 5.767, 6.133], [1.671, 2.951, 10.24], [0.69, 8.912, 10.569], [5.62, 6.753, 7.595], [9.351, 6.058, 8.659], [2.124, 5.724, 10.51], [8.79, 4.96, 9.756], [4.083, 9.208, 6.118], [4.603, 4.988, 9.818], [1.557, 5.878, 12.04], [9.804, 0.37, 7.352], [9.661, 7.378, 9.497], [4.896, 7.964, 5.393], [0.142, 5.61, 7.754], [4.504, 1.344, 8.116], [7.642, 1.085, 11.747], [3.236, 7.617, 16.956], [0.369, 1.413, 8.056], [4.37, 0.25, 5.694], [4.003, 6.998, 13.557], [9.456, 5.36, 5.397], [0.206, 6.674, 12.113], [3.315, 7.041, 8.699], [1.958, 9.775, 11.167], [7.134, 10.21, 11.016], [8.207, 6.273, 7.545], [3.06, 4.377, 6.452], [7.349, 2.369, 7.141], [7.377, 5.063, 17.968], [9.893, 5.182, 24.551], [6.397, 7.988, 24.606], [8.148, 7.413, 20.489], [1.147, 9.14, 24.175], [9.895, 10.432, 24.552], [8.144, 3.889, 24.18], [8.231, 6.677, 18.675], [1.145, 7.67, 22.785], [1.144, 5.145, 22.593], [2.894, 5.182, 24.546], [3.957, 2.464, 18.619], [7.232, 0.676, 14.991], [2.895, 1.306, 23.076], [1.481, 8.784, 19.064], [8.147, 9.139, 24.179], [6.392, 2.739, 24.607], [6.394, 1.303, 23.082], [1.145, 3.89, 24.174], [8.143, 2.418, 22.793], [6.378, 1.242, 20.893], [2.896, 6.556, 23.076], [5.876, 2.195, 18.949], [4.654, 10.395, 22.594], [6.347, 6.454, 20.95], [2.896, 7.992, 24.602], [4.65, 5.146, 22.595], [4.646, 3.889, 24.177], [2.7, 0.812, 20.716], [0.76, 0.883, 18.792], [0.865, 10.145, 20.385], [8.146, 7.669, 22.79], [9.9, 6.434, 20.966], [8.897, 3.961, 17.467], [8.144, 5.142, 22.596], [2.862, 7.231, 18.928], [1.026, 5.184, 20.476], [5.093, 9.935, 20.533], [4.648, 7.67, 22.788], [9.893, 1.303, 23.079], [2.928, 3.98, 20.557], [9.918, 1.044, 21.013], [4.074, 8.609, 19.697], [6.28, 4.128, 19.459], [8.144, 10.393, 22.597], [8.219, 0.252, 20.39], [6.394, 5.18, 24.553], [9.435, 9.109, 20.143], [8.069, 1.229, 18.619], [5.484, 0.192, 18.694], [1.144, 10.395, 22.592], [10.137, 2.36, 17.618], [9.898, 7.991, 24.602], [6.908, 0.253, 16.929], [4.649, 9.14, 24.177], [1.143, 2.418, 22.785], [2.137, 2.457, 19.509], [6.441, 6.028, 16.576], [6.894, 9.097, 20.508], [6.136, 2.199, 17.011], [6.396, 6.553, 23.08], [4.646, 2.42, 22.787], [9.894, 6.554, 23.078], [6.396, 10.43, 24.555], [2.896, 10.432, 24.545], [10.25, 1.625, 15.822], [2.893, 2.742, 24.6], [4.336, 5.823, 18.638], [4.676, 5.177, 20.444], [0.376, 3.46, 19.875], [9.896, 2.741, 24.604], [1.276, 6.003, 18.688], [2.945, 1.367, 15.215], [4.866, 7.082, 12.175], [8.623, 9.74, 16.71], [9.82, 1.197, 13.205], [0.582, 9.768, 15.174], [2.513, 6.633, 13.09], [9.08, 10.333, 14.82], [4.983, 0.991, 13.56], [1.504, 3.024, 17.576], [3.476, 3.965, 16.232], [3.078, 10.332, 17.242], [5.684, 9.253, 16.489], [5.024, 7.433, 16.1], [8.805, 8.623, 13.798], [10.264, 7.758, 17.068], [2.91, 6.435, 20.909], [6.311, 0.105, 9.68], [1.3, 0.881, 14.194], [5.912, 9.544, 11.944], [9.09, 7.731, 12.08]]}, "structure_after_r2SCAN": {"cell_angstrom": [10.5, 10.5, 30.0], "elements": "Si Si Si O O O O O Si O O O O O O O O O Si O Si O O O Si O O O O O Si O Si O O Si Si O Si Si Si O O O Si O O O Si O O Si O Si Si O O O O O O O O Si O O O Si Si O Si Si Hf O O Hf Hf O Hf O O O O O O Hf O Hf O Hf Hf O O Hf Hf O O O O Hf O O Hf O O O O Hf Hf Hf O Hf O O O O O Hf O O O O O Hf O Hf Hf O Hf O O O Hf O Hf O O O O O Hf O O O O O O O O O Zr Ra O Ra Ra O Zr O Ra O O Zr O Zr", "tags": "10100011001001011011010010101011010110001111011001101101000110010101100012212221222112122222121212221112112111221111212111212122111122222121112111111111111111111111", "positions_angstrom": [[4.901, 8.424, 11.315], [5.356, 6.507, 6.012], [5.614, 1.47, 9.253], [4.18, 5.397, 5.851], [1.628, 4.806, 5.78], [1.114, 8.47, 7.946], [4.919, 2.224, 10.494], [3.795, 5.97, 14.697], [8.049, 5.33, 6.224], [6.78, 2.412, 8.677], [1.833, 2.051, 12.59], [6.089, 2.103, 6.16], [2.906, 4.525, 8.076], [3.699, 3.736, 11.982], [0.042, 10.028, 6.148], [8.832, 3.464, 11.922], [3.864, 8.461, 14.581], [6.75, 5.894, 5.419], [3.072, 5.566, 9.284], [9.982, 1.488, 10.59], [1.043, 8.726, 6.354], [5.543, 7.889, 9.932], [2.514, 9.02, 5.795], [9.442, 9.755, 8.48], [0.826, 1.678, 9.669], [4.476, 9.098, 7.698], [3.52, 9.131, 10.851], [7.927, 3.803, 6.733], [1.89, 9.932, 12.619], [8.487, 1.21, 6.929], [7.991, 4.691, 11.232], [1.972, 0.581, 10.055], [0.017, 8.71, 9.104], [1.296, 4.564, 12.478], [3.513, 2.834, 6.139], [2.083, 3.346, 11.751], [9.051, 1.858, 11.891], [0.571, 7.324, 5.694], [4.574, 1.642, 6.512], [4.758, 7.742, 8.532], [4.923, 3.82, 10.902], [7.842, 6.026, 12.117], [8.292, 9.186, 10.995], [6.454, 4.114, 11.235], [0.358, 5.767, 6.133], [1.556, 3.074, 10.184], [0.782, 8.937, 10.496], [5.62, 6.753, 7.595], [9.351, 6.058, 8.659], [1.901, 5.808, 10.365], [8.746, 5.012, 9.789], [4.083, 9.208, 6.118], [4.455, 5.001, 9.924], [1.377, 6.076, 11.899], [9.804, 0.37, 7.352], [9.653, 7.397, 9.452], [4.896, 7.964, 5.393], [0.142, 5.61, 7.754], [4.504, 1.344, 8.116], [7.569, 1.149, 11.695], [2.414, 7.648, 17.121], [0.369, 1.413, 8.056], [4.37, 0.25, 5.694], [3.689, 7.17, 13.626], [9.456, 5.36, 5.397], [-0.034, 6.766, 12.044], [3.315, 7.041, 8.699], [2.047, 9.788, 11.038], [7.112, 10.238, 11.024], [8.207, 6.273, 7.545], [3.06, 4.377, 6.452], [7.349, 2.369, 7.141], [6.52, 5.123, 18.278], [9.144, 5.172, 24.7], [5.647, 7.979, 24.756], [7.451, 7.438, 20.609], [0.397, 9.13, 24.325], [9.146, 10.422, 24.701], [7.394, 3.88, 24.329], [7.441, 6.794, 18.765], [0.396, 7.66, 22.934], [0.394, 5.136, 22.742], [2.144, 5.173, 24.696], [3.219, 2.379, 18.607], [6.669, 0.361, 15.096], [2.146, 1.297, 23.226], [0.586, 8.842, 19.046], [7.397, 9.129, 24.329], [5.642, 2.73, 24.756], [5.644, 1.293, 23.231], [0.395, 3.88, 24.324], [7.393, 2.409, 22.943], [5.604, 1.21, 21.032], [2.146, 6.546, 23.226], [5.153, 2.036, 18.955], [3.904, 10.386, 22.743], [5.663, 6.397, 21.092], [2.146, 7.983, 24.751], [3.901, 5.137, 22.744], [3.896, 3.88, 24.326], [1.895, 0.954, 20.903], [0.043, 0.975, 18.947], [0.166, 10.188, 20.476], [7.396, 7.659, 22.94], [9.148, 6.393, 21.115], [8.026, 4.007, 17.836], [7.394, 5.133, 22.746], [2.062, 7.374, 19.132], [0.302, 5.194, 20.621], [4.324, 9.919, 20.7], [3.898, 7.661, 22.938], [9.143, 1.294, 23.229], [2.234, 4.02, 20.586], [9.166, 1.047, 21.149], [2.866, 8.822, 20.247], [5.348, 4.017, 19.559], [7.395, 10.384, 22.746], [7.467, 0.205, 20.592], [5.645, 5.17, 24.703], [8.705, 9.101, 20.388], [7.216, 1.072, 18.778], [4.609, 0.082, 18.855], [0.394, 10.386, 22.742], [9.4, 2.505, 17.916], [9.148, 7.982, 24.752], [6.323, 0.005, 17.042], [3.899, 9.13, 24.327], [0.393, 2.409, 22.935], [1.475, 2.494, 19.557], [5.48, 5.653, 16.758], [6.111, 9.05, 20.658], [5.38, 1.905, 17.012], [5.647, 6.544, 23.23], [3.896, 2.411, 22.937], [9.145, 6.545, 23.228], [5.646, 10.42, 24.705], [2.147, 10.423, 24.695], [9.087, 1.696, 16.191], [2.143, 2.732, 24.75], [3.783, 6.213, 18.886], [3.946, 5.242, 20.583], [-0.341, 3.493, 19.927], [9.146, 2.732, 24.754], [0.553, 6.07, 18.878], [2.557, 1.321, 15.101], [4.817, 7.262, 12.412], [8.136, 9.646, 16.869], [9.623, 1.228, 13.277], [0.235, 10.035, 15.317], [2.344, 7.026, 12.742], [8.699, 10.508, 15.14], [4.706, 0.978, 13.566], [0.77, 3.062, 17.586], [3.022, 3.741, 16.244], [2.255, 10.378, 17.276], [5.226, 8.872, 16.912], [4.24, 7.277, 16.378], [8.665, 8.632, 14.002], [9.62, 7.508, 17.067], [2.127, 6.424, 21.071], [6.325, 0.08, 9.644], [1.111, 0.682, 13.943], [5.892, 9.584, 11.937], [8.808, 7.745, 12.312]]}, "run_times": ["melt and quench of 2 cells with the learned potential PET-MAD, 64 runs (164 atoms): 1,951 to 5,797 s each on 4 vCPUs (AMD EPYC, Intel Xeon).", "r²SCAN relaxation, 128 runs (164 atoms): 260 to 1,866 s each on 16 vCPUs (AMD EPYC, Intel Xeon).", "HSE06 single point, 4 runs (164 atoms): 632 to 1,075 s each on 16 vCPUs (AMD EPYC, Intel Xeon)."]}